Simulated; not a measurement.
{"formula": "TmNiO3", "space_group": "Pnma", "property": "relaxed structure and formation energy", "method": {"name": "r²SCAN+U (U = 2.4 eV on Ni)", "program": "our DFT code", "known_error": "On oxides and halides with a U in our tests, it missed measured formation enthalpies by 0.03 eV per atom and volumes by 1% on average. Its competing phases and elements may have used one too. Put on one zero, their energies agreed within 0.13 meV per atom in nine of ten, but about one magnetic run in fifty ended in another state."}, "notes": ["A learned potential took the relaxation's first steps, and DFT finished it. No distortion of lower symmetry was looked for, except any that an order of spins or orbitals brings, so the crystal may be unstable against one.", "The hull is built from a list of measured and predicted phases of these elements, in the same method. Most of those were relaxed by a learned potential and then loosely by DFT, which in a few left the potential's cell as it was.", "The energies of the metals with a U, and of O₂, F₂ and Cl₂, each have a shift that is fitted to measured formation enthalpies.", "A label such as O1 counts that element's sites, in the structure's order.", "The formation energy is relative to hcp Tm (taken without spin, though weak 5d moments would lower that metal by about 25 meV per atom in r²SCAN with 4f frozen), Ni's fitted energy and O₂'s fitted energy.", "Tm is calculated as trivalent, with its 4f electrons held in the core, so their moment and levels are left out. Its PAW file is pslibrary's, regenerated with an added f projector that was set by agreement with VASP.", "Holding 4f in the core leaves false steps in formation energy from one lanthanide to the next. In our tests against measurement, and relative to La₂O₃, the sesquioxides in plain r²SCAN are bound too weakly by 0.4 eV for each Pr, 0.25 for Nd and 0.1 for Sm, and too strongly by up to 0.1 for Tb to Er and 0.2 for Tm. Gd's and Lu's, with 4f in the valence, are 0.15 and 0.2 too weak on that scale. The steps are smaller in alloys. The energy above the hull mostly cancels these steps. A frozen 4f shell overstates the lanthanides' contraction.", "r²SCAN+U can choose the wrong magnetic order, or give one to a crystal that really has none."], "caution": "Some of these results are doubtful; see the notes after them.", "structure": {"cell": {"a": 5.524, "b": 7.306, "c": 5.095}, "sites": [["Tm", "4c", 0.0814, 0.25, 0.4771], ["Ni", "4a", 0, 0, 0], ["O", "4c", 0.4661, 0.25, 0.6106], ["O", "8d", 0.1907, 0.5541, 0.6923]], "relaxed_in": "r²SCAN+U (U = 2.4 eV on Ni)", "before_relaxation": {"source": "a calculated one from the Materials Project", "space_group": "Pnma", "cell": {"a": 5.491, "b": 7.304, "c": 5.081}, "sites": [["Tm", "4c", 0.0797, 0.25, 0.4773], ["Ni", "4a", 0, 0, 0], ["O", "4c", 0.4664, 0.25, 0.6093], ["O", "8d", 0.193, 0.5539, 0.691]]}}, "values": {"formation_energy_eV_per_atom": -2.573, "energy_above_hull_meV_per_atom": 0, "band_gap_eV": 0.0, "states_at_fermi_level_per_eV_per_atom": 0.13, "unenhanced_sommerfeld_coefficient_mJ_per_K2_per_mol_of_atoms": 0.29, "density_g_per_cm3": 8.9, "volume_Å3_per_atom": 10.28, "magnetic_order_without_4f_moments": "ferromagnetic", "kind_of_order_is_decided_in_this_method": true, "net_moment_without_4f_moments_μB_per_formula_unit": 1.0, "dimensions_of_bonding": 3, "is_polar": false, "nearest_neighbours_Å": {"Ni–O": 1.92, "Tm–O": 2.2}, "neighbours": {"Tm": "8 O at 2.20 to 2.55 Å [1 more O at 3.06 Å]", "Ni": "6 O (2 at 1.92, 2 at 1.93 and 2 at 2.01 Å) [NiO₆ octahedron]", "O1": "2 Ni at 1.92 Å (144° apart) and 2 Tm at 2.20 and 2.23 Å", "O2": "2 Ni at 1.93 and 2.01 Å (145° apart) and 3 Tm (1 at 2.25, 1 at 2.40 and 1 at 2.55 Å)"}, "shortest_distances_of_other_pairs_Å": {"Tm–Ni": 2.95, "Tm–Tm": 3.6, "Ni–Ni": 3.65}, "lowest_mixture_of_other_formulas": [{"formula": "Ni7O8", "space_group": "Fm-3m", "share_of_atoms": 0.429, "formation_energy_eV_per_atom": -1.166, "structure_is_from": "our own calculations"}, {"formula": "Tm2O2(O2)", "space_group": "C2/m", "share_of_atoms": 0.429, "formation_energy_eV_per_atom": -3.439, "structure_is_by_analogy": true}, {"formula": "Tm2O3", "space_group": "Ia-3", "share_of_atoms": 0.143, "formation_energy_eV_per_atom": -4.104, "structure_is_from": "the Materials Project"}], "energy_above_that_mixture_meV_per_atom": -14}, "measured": ["Measured at an unlisted temperature, in space group P2_1/c: a = 5.145 Å, b = 5.504 Å, c = 8.984 Å and β = 124.82° (Alonso et al., Physical Review B 61, 1756, 2000; COD 1525570). The relaxed volume is 1.6% smaller. The relaxed crystal is more symmetric than the measured one: its cell's shape differs by strains of up to 0.9%, and its atoms are displaced by up to 0.08 Å.", "Measured on TmNiO3 (P21/c): volume 10.44 Å³/atom (diffraction)."], "notes_on_the_results": {"notes": ["The states at the Fermi level are averaged over about 0.1 eV. Its bands overlap so little that this average may be what gives it most of them, so they and the Sommerfeld coefficient are only rough.", "Through its 8 O, Tm shares faces with 2 Ni, edges with 4 Tm and 4 Ni, and corners with 6 Tm and 2 Ni. Through its 6 O, Ni shares faces with 2 Tm, edges with 4 Tm, and corners with 2 Tm and 6 Ni (Ni–O–Ni 144 to 145°).", "Another structure of this formula, a measured one (COD 1525570) in space group P2_1/c, lies 3 meV per atom below the crystal, which counts as a tie, and has nearly the same volume.", "The relaxed crystal is itself among the listed phases, one from the Materials Project, and the Materials Project or the COD lists a sample in its space group.", "Occupations of the d shells' natural orbitals, out of 1 for each spin, with U = 2.4 eV on Ni: Ni, majority 1.00 × 2, 0.99, 0.89, 0.78 and minority 1.00, 0.99 × 2, 0.29, 0.24.", "The electrons with a U may settle in several states, and this is the lowest that a search found in this cell.", "It has no gap, as the valence and conduction bands overlap, by at least 0.19 eV.", "The crystal comes out as a metal with its U, which suits insulators: a U favours moments, and an order of charges or orbitals that would open a gap can be missed."]}, "run_times": {"relaxation_and_ground_state": ["The learned potential PET-OMat, first guess at the structure, which DFT may not use (20 atoms): 11 s on 4 vCPUs (AMD EPYC).", "Our DFT code, r²SCAN+U single point, 9 runs (20 atoms): from 13 s (24 k-points, spin-polarised, light settings) to 25 s (48 k-points, spin-polarised) on 4 vCPUs (AMD EPYC), summing to 3.0 min.", "Our DFT code, r²SCAN+U single point, 21 runs (spin-polarised): from 12 s (20 atoms, 160 k-points, light settings) to 75 s (40 atoms, 75 k-points, light settings) on 16 vCPUs (AMD EPYC), summing to 13 min.", "Our DFT code, r²SCAN+U search for the lowest filling of the orbitals, 4 runs (20 atoms, 18 k-points, spin-polarised, light settings): 18 to 33 s each on 4 vCPUs (AMD EPYC), summing to 1.7 min.", "Our DFT code, r²SCAN+U relaxation, 9 runs (spin-polarised): from 24 s (20 atoms, 96 k-points, 7 steps) to 2.2 min (40 atoms, 4×4×4 k-mesh, 7 steps) on 16 vCPUs (AMD EPYC), summing to 8.8 min.", "Our DFT code, r²SCAN+U single point with band energies, 6 runs (20 atoms, 420 k-points, spin-polarised): from 26 s (bands at 43 k-points) to 58 s (bands at 302 k-points) on 16 vCPUs (AMD EPYC), summing to 4.0 min.", "Together these used 7.1 vCPU-hours."]}}